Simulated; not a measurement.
{"formula": "Cs2SiS3", "space_group": "C2/m", "property": "refractive index and optical absorption", "method": {"name": "r²SCAN+rVV10 by independent particles, moved to HSE06's gap, without excitons, local fields, phonons or spin–orbit coupling", "program": "dft", "known_error": "In our tests on 54 crystals with direct gaps over 1.2 eV, it missed the refractive index measured below the gap by 3% on average, while Abbe numbers were about a quarter too high, and absorption near the edge was often only half the measured."}, "notes": ["Coordinates of k are in the reciprocal axes of the conventional cell.", "The remaining notes are on the crystal's structure and ground state.", "The gap in r²SCAN+rVV10 is typically 20 to 30% too narrow, by our tests."], "values": {"refractive_index_at_long_wavelengths": 1.91, "electronic_permittivity": 3.65, "refractive_index_at_589_nm": 1.96, "refractive_index_at_589_nm_by_polarisation": {"along b": 1.9, "at 23° from a": 1.99, "at 58° from c": 2.0}, "birefringence_at_long_wavelengths": 0.089, "birefringence_at_589_nm": 0.104, "abbe_number": 25, "onset_of_direct_absorption_at_1_per_μm_eV": 4.4, "onset_above_band_gap_eV": 0.34, "onset_of_direct_absorption_at_10_per_μm_eV": 4.75, "direct_absorption_at_589_nm_per_μm": 0, "efficiency_of_an_ideal_solar_cell_0.5_μm_thick_by_direct_absorption_percent": 0.0}, "structure": {"cell": {"a": 13.57, "b": 7.123, "c": 9.83, "beta": 124.89}, "sites": [["Cs", "4i", 0.0782, 0, 0.3569], ["Cs", "4i", 0.2979, 0, 0.1865], ["Si", "4i", 0.3881, 0, 0.8252], ["S", "4g", 0, 0.2734, 0], ["S", "4i", 0.2186, 0, 0.7796], ["S", "4i", 0.392, 0, 0.6174]], "relaxed_in": "r²SCAN+rVV10", "starting_structure": "a calculated one from the Materials Project"}, "ground_state": {"method": "r²SCAN+rVV10", "program": "dft", "energy_above_hull_meV_per_atom": 0, "magnetic_order": "none"}, "notes_on_the_results": {"notes": ["Every transition is moved up by 0.69 eV, which makes the least direct gap 4.11 eV, as in HSE06. The band gap in HSE06 is 4.07 eV, and without phonons nothing is absorbed between the two.", "The transition across r²SCAN+rVV10's least direct gap, at the zone-boundary point k = (1, 0, −0.5), is forbidden or nearly so: its Kane energy 2|p|²/m is under 0.01 eV. The first transition at that point whose mean Kane energy is 1 eV or more lies 0.99 eV higher.", "Some polarisation reaches 1 per μm at 4.37 eV, and at 4.68 eV all of them do, a spread of 0.31 eV. The first polarisation lies at 20° from a and the last along b, 90° apart.", "Up to 11 eV, the mean ε₂, smoothed, has a peak of 7.3 at 8.6 eV.", "The onsets share the error of HSE06's gap. In our tests on crystals other than halides to which it gave 4 to 6 eV, HSE06 missed 14 measured band gaps by 0.4 eV on average, nearly always too narrow, and 28 edges of absorption by as much, either way."]}, "run_times": {"this_property": ["HSE06 single point with band energies (12 atoms, 16 k-points, bands at 4 k-points): 18 s on 16 vCPUs (AMD EPYC).", "r²SCAN+rVV10 single point with independent-particle optics, 2 runs (12 atoms, 45 k-points): 32 s (1 k-point for the optics, 28 empty bands) and 3.5 min (68 empty bands) on 4 vCPUs (AMD EPYC).", "Together these used 21 vCPU-minutes."]}}